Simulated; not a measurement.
{"formula": "WFe2Ir", "space_group": "I-4m2", "property": "orbital make-up of the electronic states", "method": {"name": "r²SCAN, with Löwdin's projections of the states", "program": "our DFT code", "known_error": "In our tests on 61 crystals, our DFT code and VASP agreed within 0.05 eV on a centre and 1 point on a share nine times in ten, but another choice of orbitals often changes a share by 10 to 60% of itself, and typically moves a centre by 0.1 eV, or by 0.3 for an early metal's d and 0.7 for a metal's p."}, "notes": ["Our DFT code projects the states on free atoms' orbitals, made orthogonal by Löwdin's method, and our own script averages over energy, so counts and shares are approximate.", "A shell's centre is the mean energy of the middle 80% of its filled states, over all its element's atoms, and its marks are the means around their 10% and 90% points. Its count includes its share of the bonds, so a formally empty shell has one too.", "Energies are from the Fermi level, and states are counted down to −12 eV, or −17 for W 5d. A shell may have gaps between its marks, so its centre is a mean and needn't be a level. Weight in a distant band can pull a mark far out, and the centre too.", "Densities of states are of both spins, and are converged to about 5%, except beside narrow peaks and in dips. Those at the Fermi level are averaged over about 0.1 eV, so beside a steep edge they take in its tail.", "The rest of the states lies in shells that aren't named, such as most elements' outer s, or in no orbital, as between the atoms. Most metals' empty p shells aren't projected on, so their neighbours' counts and shares take in part of that weight.", "These states are calculated without spin–orbit coupling, which would split Ir 5d and W 5d.", "The remaining notes are on the crystal's structure and ground state.", "r²SCAN puts the magnetic metals Cr, Fe and Co too low in energy beside many of their compounds, so one that has been made can seem unstable, most of all where that element is among its competing phases.", "r²SCAN can give a metal moments that are too large, or that the real one lacks, and can choose the wrong order."], "structure": {"cell": {"a": 3.724, "c": 7.701}, "sites": [["W", "2a", 0, 0, 0], ["Fe", "2b", 0, 0, 0.5], ["Fe", "2c", 0, 0.5, 0.25], ["Ir", "2d", 0, 0.5, 0.75]], "relaxed_in": "r²SCAN", "starting_structure": "a calculated one from the Alexandria database"}, "values": {"filled_shells": {"W 5d": {"electrons_per_atom": 5.0, "centre_eV": -3.32, "lower_mark_eV": -5.8, "upper_mark_eV": -0.8}, "Fe 3d": {"electrons_per_atom": 6.7, "centre_eV": -2.75, "lower_mark_eV": -5.1, "upper_mark_eV": -0.7}, "Ir 5d": {"electrons_per_atom": 7.9, "centre_eV": -3.72, "lower_mark_eV": -5.7, "upper_mark_eV": -1.2}}, "states_at_the_fermi_level_per_eV_per_atom": 0.72, "mean_states_per_eV_per_atom_in_ranges_from_the_fermi_level": {"−1.5 to 0 eV": 0.99, "−0.3 to 0 eV": 0.73, "0 to 0.3 eV": 0.67, "0 to 1.5 eV": 0.84}, "shares_at_the_fermi_level_percent": {"Fe 3d": 56, "W 5d": 20, "Ir 5d": 15, "the rest": 8}, "states_at_the_fermi_level_per_eV_per_atom_of_its_element": {"W 5d": 0.58, "Fe 3d": 0.8, "Ir 5d": 0.44}}, "ground_state": {"method": "r²SCAN", "program": "our DFT code", "energy_above_hull_meV_per_atom": 152, "magnetic_order": "ferromagnetic"}, "notes_on_the_results": {"notes": ["Within 1.5 eV of the Fermi level the density of states, per eV and atom and averaged over about 0.1 eV, is highest (1.57) at the lower end of that range. Within 1.5 eV of the Fermi level it is lowest (0.60) at +0.40 eV."]}, "run_times": {"this_property": ["Our DFT code, r²SCAN single point with density of states (4 atoms, 11×11×11 k-mesh, 20×20×20 k-mesh for the density of states, spin-polarised): 56 s on 16 vCPUs (Intel Xeon)."]}}